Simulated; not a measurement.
{"formula": "Zr2Co2Al", "space_group": "P4/mbm", "property": "plasma frequency and Fermi velocity", "method": {"name": "r²SCAN", "program": "The DFT code and BoltzTraP2 26.3.1", "known_error": "In our tests on 28 metals, its plasma frequencies missed the measured ones by 13% in the median and were mostly too high, most of all in the magnets Fe and FeSn, at 1.7 and 2.6 times the measured."}, "notes": ["BoltzTraP2 interpolated the bands from 540 irreducible k-points. The sums over the Fermi surface are at 300 K, without spin–orbit coupling. The plasma frequency is Drude's, unscreened. All electrons are taken to have one mean free path λ, which isn't calculated. Correlations that make electrons heavier are left out.", "These are the figures of the magnetic order that is given, and can change much with that order.", "The remaining notes are on the crystal's structure and ground state.", "r²SCAN puts the magnetic metals Cr, Fe and Co too low in energy beside many of their compounds, so one that has been made can seem unstable, most of all where that element is among its competing phases.", "r²SCAN can give a metal moments that are too large, or that the real one lacks, and can choose the wrong order."], "caution": "The crystal's structure or ground state is in some doubt; see the notes after the results.", "structure": {"cell": {"a": 7.031, "c": 3.324}, "sites": [["Zr", "4g", 0.1792, 0.6792, 0], ["Co", "4h", 0.3808, 0.8808, 0.5], ["Al", "2b", 0, 0, 0.5]], "relaxed_in": "r²SCAN", "starting_structure": "a calculated one from the Alexandria database"}, "values": {"plasma_frequency_eV": 2.71, "rms_fermi_velocity_1e5_m_per_s": 2.32, "resistivity_times_mean_free_path_1e-16_ohm_m2": 17.6, "lowest_plasma_frequency_eV": 2.45, "highest_plasma_frequency_eV": 3.16, "resistivity_times_mean_free_path_along_best_axis_1e-16_ohm_m2": 14.9, "resistivity_times_mean_free_path_along_worst_axis_1e-16_ohm_m2": 19.4}, "ground_state": {"method": "r²SCAN", "program": "dft", "energy_above_hull_meV_per_atom": 81, "magnetic_order": "antiferromagnetic"}, "notes_on_the_results": {"notes": ["The plasma frequency is 2.45 eV in the ab plane and 3.16 along c, with a root mean square of 2.71. On their own k-mesh, these sums have 0.85 states per eV and atom at the Fermi level.", "The resistivity times λ is 19.4 × 10⁻¹⁶ Ω m² in the ab plane and 14.9 along c, with a harmonic mean of 17.6.", "The remaining notes are on the crystal's structure and ground state.", "Another structure of this formula, one from OQMD in space group Immm, lies 14 meV per atom below the crystal."]}, "run_times": {"this_property": ["r²SCAN single point with band energies, 5 runs (10 atoms, 500 k-points, spin-polarised): from 22 s (bands at 320 k-points) to 34 s (bands at 540 k-points) on 16 vCPUs (Intel Xeon), summing to 2.5 min.", "BoltzTraP2, band interpolation and Boltzmann transport, 3 runs (10 atoms, 16 bands): from 3 s (84 irreducible k-points) to 4 s (540 irreducible k-points) on 4 vCPUs (AMD EPYC), summing to 10 s.", "Together these used 41 vCPU-minutes."]}}